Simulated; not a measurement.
{"material": "amorphous SiO₂/largely crystalline HfO₂ with an oxide layer of Sr, at 10.9×10¹⁴ cations/cm²", "family": "thinner and thicker dipole layers between amorphous silica and largely crystalline hafnia", "design": {"dopant": "Sr", "codopant": null, "share": 50, "cations": 12}, "added_cations_1e14_per_cm2": {"Sr": 10.88}, "method": "Learned potentials made this structure. NEP89 quenched the two films, and PET-MAD relaxed them, and then, with every mass set to 25 u, melted the middle of the stack at 5000 K, held it at 3200 K for 4.5 ps, cooled it to 1400 K in 9 ps and then to 100 K, and relaxed it. r²SCAN at 500 eV (PAW, Γ point, dipole correction) then relaxed it for up to 12 steps, towards 0.12 eV/Å. Atoms tagged 0 stayed where the potentials put them, and those tagged 2 moved as one body. The undoped stacks' and crystalline oxides' values were calculated beforehand in the DFT code, with the same PAW files. A threshold shift is the vacuum step of a blank, which is the same stack with a layer of HfO₂, less this stack's. The blank's layer has as many cations as this one. What HSE06 adds to the blank is taken from a blank with eight. No cell was tested for whether bonds still join the silica to the hafnia.", "check_against_measurements": "At this dose the method failed its check. With La, Al and Y, mean shifts from the blank were 0.37 V off, where predicting no shift gives 0.29, though the three came out in the measured order. From the stack with no layer, which wasn't the check's zero, they were 0.20 V off. The measured values were interpolated or scaled from other doses, and the other elements and quantities are unchecked at this one. Measured with Sr alone, in other stacks: the most negative of five caps of unknown dose (Kirsch et al., Applied Physics Letters, 2008), whose shifts were 0.25 to 0.6 V in size (Sivasubramani et al., VLSI Symposium 2007).", "limits": "There is no silicon channel, gate metal or fixed charge, and the layer was put at the interface by hand. The potentials have no explicit long-range electrostatics. PET-MAD's energies favour large dipoles more than r²SCAN's do, so it probably exaggerates differences between layers. The slab's free faces can set its gap. The melt's height is fixed by an assumed volume for each oxide, which the added thickness mostly repeats.", "note": "This is one small glass. Its step scatters from glass to glass by 0.6 to 1.2 V, depending on the layer, so only the mean of many is a prediction. A state's shares are as the DFT code divides it among the atoms, and another division would give other shares.", "zero_of_the_shifts": "The blank only adds HfO₂ to HfO₂, which should shift nothing, yet its vacuum step lies 0.41 ± 0.05 V from that of the stack with no layer, for an unknown cause. So the zero of these shifts is unsure by about that much, and those from the blank were mostly more negative than the measured ones.", "threshold_shift_of_all_cells_V": {"mean": -1.608, "standard_error": 0.092, "cells": 128, "mean_from_the_stack_with_no_layer": -1.198}, "r2SCAN": {"vacuum_step_hafnia_less_silica_eV": -0.302, "slab_gap_eV": 2.953, "highest_filled_state_shares": {"O": 0.93, "Si": 0.07, "Hf": 0.0, "Sr": 0.0}, "lowest_empty_state_shares": {"O": 0.63, "Si": 0.26, "Hf": 0.0, "Sr": 0.11}, "threshold_shift_V": -0.398, "largest_force_left_eV_per_angstrom": 0.11, "dopants": {"Sr": {"effective_coordination_number": 5.19, "oxygen_bond_angstrom": 2.524, "share_of_its_oxygens_on_Si": 0.61, "share_of_its_oxygens_on_Hf": 0.41}}, "Si_O_Si_bridges": 40, "oxygens_on_one_Si": 16, "O_O_bonds": 0}, "structure_from_the_learned_potentials": {"cell_angstrom": [10.5, 10.5, 31.0], "elements": "O O O O O O Si Si O Si Si O Si Si O O O Si O O O O O Si O Si O O O O O O Si O O Si Si Si O Si O O O O Si O O O Si O O Si Si Si O Si O O O Si O Si O O O Si O O O Si O O O Hf O Hf O O Hf O O O O O Hf Hf O O O O O O Hf O Hf O O O O Hf O O O O O O Hf Hf Hf Hf O O Hf O O O Hf Hf O O O Hf O O O Hf Hf Hf O Hf O O O Hf Hf O O Hf O O O O O Hf O O O O Sr Sr Sr Sr Sr O O O Sr Sr Sr Sr O Sr Sr O Sr O O O", "tags": "010010110101110000001111100001100101110110010101000011100010001111111111211221122212122212112112111122211112121122222122212122222121121112112111111111111111111111111111", "positions_angstrom": [[6.141, 8.973, 7.756], [7.927, 3.19, 11.249], [9.391, 1.949, 9.515], [10.166, 5.298, 6.709], [1.197, 8.072, 10.417], [6.963, 2.756, 8.868], [8.374, 3.235, 9.738], [1.007, 0.261, 13.949], [1.742, 6.793, 5.937], [4.654, 8.641, 10.847], [8.683, 5.002, 7.316], [1.065, 9.469, 12.812], [4.983, 3.732, 12.804], [2.263, 4.712, 16.798], [5.403, 3.307, 6.91], [3.148, 7.397, 8.114], [1.824, 9.548, 8.438], [3.17, 6.574, 6.71], [3.683, 3.306, 8.888], [4.172, 9.455, 9.505], [5.922, 9.519, 11.404], [7.479, 3.982, 17.77], [9.936, 6.04, 11.073], [2.073, 3.545, 9.47], [4.949, 7.07, 10.721], [0.199, 6.823, 6.46], [8.494, 9.266, 7.032], [4.538, 7.1, 5.981], [6.724, 8.22, 5.46], [2.186, 2.538, 10.816], [1.904, 5.06, 10.285], [7.877, 6.436, 7.094], [0.592, 8.653, 9.026], [1.03, 3.293, 8.386], [10.077, 9.801, 9.509], [9.031, 0.425, 9.99], [1.774, 8.353, 11.901], [7.483, 9.436, 12.134], [7.638, 0.006, 9.27], [8.467, 6.418, 11.723], [2.062, 6.297, 16.348], [3.407, 5.007, 6.961], [8.854, 4.558, 8.889], [0.875, 4.252, 12.534], [5.357, 8.448, 6.398], [8.469, 5.946, 13.233], [4.016, 9.436, 6.74], [2.98, 3.971, 15.556], [8.147, 7.855, 6.25], [7.968, 3.675, 6.63], [6.979, 1.038, 6.922], [7.304, 10.127, 7.743], [1.93, 2.959, 12.363], [5.711, 5.656, 10.365], [8.47, 0.176, 11.551], [4.506, 4.257, 7.877], [0.11, 7.644, 7.862], [5.345, 5.358, 8.79], [8.21, 8.065, 11.689], [3.329, 9.028, 8.189], [9.567, 7.525, 5.482], [6.842, 2.643, 7.258], [5.576, 2.231, 12.822], [10.094, 0.303, 14.678], [3.384, 8.763, 11.898], [8.144, 2.782, 16.766], [5.155, 4.398, 11.261], [0.825, 4.054, 17.096], [7.261, 5.913, 10.72], [0.922, 5.544, 11.474], [2.234, 0.009, 14.975], [1.321, 1.678, 13.125], [10.361, 3.674, 25.538], [3.339, 9.679, 19.889], [7.057, 8.212, 18.459], [10.359, 10.364, 24.013], [5.11, 9.246, 23.725], [4.725, 8.183, 20.292], [5.262, 6.601, 21.398], [5.109, 6.524, 23.526], [5.11, 3.994, 23.716], [6.858, 3.674, 25.535], [3.399, 2.818, 21.674], [8.609, 9.249, 23.72], [5.078, 1.571, 21.412], [6.859, 5.112, 24.006], [10.362, 6.48, 25.478], [10.357, 1.23, 25.49], [6.863, 5.252, 21.851], [1.608, 9.244, 23.721], [10.317, 5.411, 21.896], [3.397, 5.662, 21.773], [1.609, 7.772, 25.11], [3.388, 0.2, 21.822], [3.364, 4.177, 20.011], [8.61, 3.999, 23.724], [8.786, 6.823, 16.383], [1.594, 0.367, 19.798], [8.35, 2.62, 19.819], [6.69, 9.352, 20.163], [5.117, 1.273, 23.529], [8.609, 6.526, 23.523], [3.356, 8.92, 25.54], [6.805, 2.612, 21.717], [10.025, 7.668, 20.702], [10.361, 2.541, 21.459], [6.862, 3.881, 20.085], [1.609, 2.525, 25.114], [8.606, 6.488, 21.43], [5.109, 7.773, 25.112], [3.437, 4.621, 17.959], [6.964, 1.71, 16.322], [10.362, 5.11, 24.006], [3.36, 6.477, 25.482], [1.614, 6.521, 23.524], [10.358, 8.921, 25.537], [3.359, 10.358, 24.012], [0.032, 9.504, 20.009], [6.859, 6.48, 25.481], [6.86, 8.922, 25.538], [8.61, 1.279, 23.529], [1.641, 1.693, 21.377], [1.611, 3.992, 23.72], [7.032, 7.805, 21.42], [3.361, 3.671, 25.537], [3.36, 5.11, 24.007], [8.609, 7.776, 25.108], [5.111, 2.526, 25.111], [3.362, 1.229, 25.481], [8.625, 1.419, 21.375], [1.606, 1.272, 23.532], [8.27, 5.559, 19.666], [1.901, 8.408, 20.596], [6.86, 10.364, 24.014], [7.596, 6.331, 17.802], [5.19, 0.21, 19.812], [5.287, 5.494, 19.755], [8.61, 2.526, 25.115], [6.807, 0.071, 21.879], [10.356, 0.03, 21.839], [6.864, 1.232, 25.489], [5.106, 2.928, 19.74], [1.944, 2.831, 19.603], [1.426, 6.622, 21.346], [8.534, 10.285, 19.911], [7.143, 9.662, 13.67], [6.024, 6.029, 16.719], [4.484, 7.924, 14.926], [8.465, 10.207, 16.964], [4.603, 10.08, 14.29], [5.286, 3.684, 16.426], [8.099, 1.988, 13.529], [4.269, 7.112, 17.818], [3.174, 9.291, 17.985], [5.444, 4.77, 13.92], [1.759, 5.536, 19.805], [10.057, 5.208, 15.08], [1.222, 1.528, 17.433], [6.724, 6.934, 14.614], [1.491, 8.63, 16.438], [8.518, 3.546, 15.371], [5.364, 1.814, 10.429], [3.322, 6.009, 14.2], [3.333, 3.576, 12.898], [10.298, 3.992, 19.36], [0.018, 9.572, 18.022], [1.612, 6.775, 12.444], [9.381, 1.953, 17.4]]}, "structure_after_r2SCAN": {"cell_angstrom": [10.5, 10.5, 31.0], "elements": "O O O O O O Si Si O Si Si O Si Si O O O Si O O O O O Si O Si O O O O O O Si O O Si Si Si O Si O O O O Si O O O Si O O Si Si Si O Si O O O Si O Si O O O Si O O O Si O O O Hf O Hf O O Hf O O O O O Hf Hf O O O O O O Hf O Hf O O O O Hf O O O O O O Hf Hf Hf Hf O O Hf O O O Hf Hf O O O Hf O O O Hf Hf Hf O Hf O O O Hf Hf O O Hf O O O O O Hf O O O O Sr Sr Sr Sr Sr O O O Sr Sr Sr Sr O Sr Sr O Sr O O O", "tags": "010010110101110000001111100001100101110110010101000011100010001111111111211221122212122212112112111122211112121122222122212122222121121112112111111111111111111111111111", "positions_angstrom": [[6.141, 8.973, 7.756], [8.005, 3.271, 11.258], [9.391, 1.949, 9.515], [10.166, 5.298, 6.709], [1.224, 8.048, 10.376], [6.963, 2.756, 8.868], [8.376, 3.239, 9.74], [0.982, 0.269, 13.827], [1.742, 6.793, 5.937], [4.661, 8.628, 10.851], [8.683, 5.002, 7.316], [1.04, 9.438, 12.745], [4.981, 3.645, 12.692], [2.269, 4.707, 16.535], [5.403, 3.307, 6.91], [3.148, 7.397, 8.114], [1.824, 9.548, 8.438], [3.17, 6.574, 6.71], [3.683, 3.306, 8.888], [4.172, 9.455, 9.505], [5.94, 9.501, 11.362], [7.534, 4.027, 17.486], [9.96, 6.079, 10.94], [2.041, 3.536, 9.376], [4.95, 7.053, 10.736], [0.199, 6.823, 6.46], [8.494, 9.266, 7.032], [4.538, 7.1, 5.981], [6.724, 8.22, 5.46], [2.104, 2.507, 10.697], [1.905, 5.055, 10.185], [7.877, 6.436, 7.094], [0.592, 8.653, 9.026], [1.04, 3.299, 8.257], [10.077, 9.801, 9.509], [9.034, 0.429, 9.99], [1.779, 8.328, 11.863], [7.491, 9.428, 12.102], [7.638, 0.006, 9.27], [8.5, 6.435, 11.612], [2.04, 6.264, 16.003], [3.407, 5.007, 6.961], [8.854, 4.558, 8.889], [0.859, 4.248, 12.41], [5.357, 8.448, 6.398], [8.518, 5.944, 13.104], [4.016, 9.436, 6.74], [3.0, 3.891, 15.348], [8.147, 7.855, 6.25], [7.968, 3.675, 6.63], [6.979, 1.038, 6.922], [7.304, 10.127, 7.743], [1.898, 2.946, 12.244], [5.727, 5.651, 10.345], [8.468, 0.179, 11.54], [4.506, 4.257, 7.877], [0.11, 7.644, 7.862], [5.345, 5.358, 8.79], [8.23, 8.08, 11.608], [3.329, 9.028, 8.189], [9.567, 7.525, 5.482], [6.842, 2.643, 7.258], [5.53, 2.131, 12.647], [10.062, 0.299, 14.536], [3.379, 8.741, 11.871], [8.201, 2.82, 16.518], [5.19, 4.372, 11.192], [0.831, 4.072, 16.853], [7.275, 5.946, 10.632], [0.923, 5.544, 11.369], [2.208, 0.057, 14.856], [1.265, 1.672, 12.989], [10.345, 3.763, 25.21], [3.327, 9.76, 19.546], [7.032, 8.287, 18.119], [10.343, 10.453, 23.685], [5.094, 9.335, 23.398], [4.707, 8.272, 19.969], [5.26, 6.699, 21.078], [5.093, 6.613, 23.198], [5.094, 4.084, 23.388], [6.841, 3.764, 25.208], [3.399, 2.907, 21.376], [8.593, 9.338, 23.392], [5.066, 1.651, 21.085], [6.843, 5.202, 23.678], [10.346, 6.569, 25.15], [10.341, 1.32, 25.162], [6.86, 5.348, 21.536], [1.592, 9.334, 23.393], [10.306, 5.492, 21.57], [3.384, 5.752, 21.442], [1.592, 7.861, 24.782], [3.372, 0.279, 21.481], [3.354, 4.268, 19.73], [8.594, 4.088, 23.396], [8.827, 6.9, 16.136], [1.586, 0.44, 19.463], [8.334, 2.696, 19.539], [6.671, 9.442, 19.827], [5.101, 1.362, 23.201], [8.593, 6.616, 23.196], [3.34, 9.009, 25.212], [6.776, 2.701, 21.419], [10.019, 7.74, 20.376], [10.361, 2.594, 21.141], [6.851, 3.96, 19.807], [1.593, 2.614, 24.787], [8.602, 6.578, 21.122], [5.093, 7.862, 24.785], [3.442, 4.734, 17.689], [7.004, 1.769, 16.025], [10.346, 5.2, 23.679], [3.344, 6.567, 25.154], [1.598, 6.611, 23.196], [10.342, 9.011, 25.209], [3.343, 10.448, 23.684], [0.026, 9.573, 19.706], [6.843, 6.57, 25.153], [6.844, 9.012, 25.211], [8.594, 1.368, 23.201], [1.646, 1.761, 21.057], [1.595, 4.081, 23.392], [7.028, 7.893, 21.065], [3.345, 3.761, 25.209], [3.344, 5.199, 23.679], [8.592, 7.866, 24.78], [5.095, 2.616, 24.783], [3.346, 1.319, 25.153], [8.61, 1.477, 21.057], [1.589, 1.361, 23.204], [8.281, 5.626, 19.367], [1.892, 8.482, 20.246], [6.844, 10.454, 23.686], [7.628, 6.402, 17.54], [5.171, 0.302, 19.464], [5.299, 5.585, 19.45], [8.594, 2.615, 24.787], [6.776, 0.153, 21.542], [10.344, 0.095, 21.517], [6.848, 1.321, 25.161], [5.1, 3.013, 19.411], [1.961, 2.903, 19.301], [1.41, 6.702, 21.02], [8.519, 10.347, 19.594], [7.149, 9.601, 13.644], [6.067, 6.032, 16.471], [4.514, 7.918, 14.821], [8.495, 10.215, 16.635], [4.66, 10.143, 14.509], [5.304, 3.7, 16.302], [8.076, 2.022, 13.432], [4.312, 7.183, 17.501], [3.213, 9.38, 17.628], [5.478, 4.646, 13.822], [1.735, 5.612, 19.489], [10.141, 5.264, 14.871], [1.226, 1.545, 17.125], [6.769, 6.952, 14.413], [1.446, 8.589, 16.208], [8.661, 3.555, 15.145], [5.212, 1.691, 10.314], [3.416, 5.988, 14.01], [3.326, 3.535, 12.728], [10.294, 4.037, 19.084], [0.013, 9.592, 17.728], [1.607, 6.747, 12.38], [9.389, 1.955, 17.181]]}, "run_times": ["melt and quench of 2 cells with the learned potential PET-MAD, 64 runs (168 atoms): 3,206 to 5,577 s each on 4 vCPUs (AMD EPYC, Intel Xeon).", "r²SCAN relaxation, 128 runs (168 atoms): 98 to 1,326 s each on 16 vCPUs (AMD EPYC, Intel Xeon).", "HSE06 single point, 4 runs (168 atoms): 426 to 1,154 s each on 16 vCPUs (AMD EPYC, Intel Xeon)."]}